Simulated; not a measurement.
{"formula": "Cs2Bi2SnS6", "space_group": "C2/m", "property": "orbital make-up of the electronic states", "method": {"name": "r²SCAN+rVV10, with Löwdin's projections of the states", "program": "our DFT code", "known_error": "In our tests on 61 crystals, our DFT code and VASP agreed within 0.05 eV on a centre and 1 point on a share nine times in ten, but another choice of orbitals often changes a share by 10 to 60% of itself, and typically moves a centre by 0.1 eV, or by 0.3 for an early metal's d and 0.7 for a metal's p."}, "notes": ["Our DFT code projects the states on free atoms' orbitals, made orthogonal by Löwdin's method, and our own script averages over energy, so counts and shares are approximate.", "A shell's centre is the mean energy of the middle 80% of its filled states, over all its element's atoms, and its marks are the means around their 10% and 90% points. Its count includes its share of the bonds, so a formally empty shell has one too.", "Energies are from the valence-band top, and states are counted down to −17 eV. A shell may have gaps between its marks, so its centre is a mean and needn't be a level. Weight in a distant band can pull a mark far out, and the centre too.", "The shares of the highest filled and the lowest empty state are means over any states that are degenerate with them. Those within 0.3 eV can differ, since a flatter band nearby can outweigh that state.", "The rest of the states lies in shells that aren't named, such as most elements' outer s, or in no orbital, as between the atoms. Most metals' empty p shells aren't projected on, so their neighbours' counts and shares take in part of that weight.", "The empty d shell of Cs isn't projected on, so the other atoms' shares take in part of that weight.", "These states are calculated without spin–orbit coupling, which would split Bi 6p, Cs 5p and Sn 5p.", "The remaining notes are on the crystal's structure and ground state.", "Without spin–orbit coupling, the gap in r²SCAN+rVV10 of a compound of Pb, Bi or Po can be far wider than the real one, as it is in PbTe and Bi₂Te₃.", "With spin–orbit coupling a gap in r²SCAN+rVV10 is usually too narrow, so it needn't be nearer the real one than the gap without."], "values": {"filled_shells": {"Cs 5p": {"electrons_per_atom": 6.0, "centre_eV": -8.38, "lower_mark_eV": -8.9, "upper_mark_eV": -8.0}, "Bi 6s": {"electrons_per_atom": 2.0, "centre_eV": -9.66, "lower_mark_eV": -13.4, "upper_mark_eV": -2.2}, "Bi 6p": {"electrons_per_atom": 2.2, "centre_eV": null, "lower_mark_eV": null, "upper_mark_eV": -2.1}, "Sn 5s": {"electrons_per_atom": 1.2, "centre_eV": -7.88, "lower_mark_eV": -13.5, "upper_mark_eV": -6.2}, "Sn 5p": {"electrons_per_atom": 2.0, "centre_eV": null, "lower_mark_eV": null, "upper_mark_eV": -2.5}, "S 3p": {"electrons_per_atom": 4.8, "centre_eV": -2.05, "lower_mark_eV": -4.8, "upper_mark_eV": -0.7}}, "shares_within_0.3_eV_of_the_valence_band_top_percent": {"S 3p": 84, "Bi 6s": 13, "Bi 6p": 1, "the rest": 3}, "shares_within_0.3_eV_of_the_conduction_band_bottom_percent": {"S 3p": 48, "Sn 5s": 32, "Bi 6p": 8, "Sn 5p": 1, "the rest": 11}, "shares_of_the_highest_filled_state_percent": {"S 3p": 85, "Bi 6s": 13, "the rest": 1}, "shares_of_the_lowest_empty_state_percent": {"S 3p": 45, "Sn 5s": 31, "Bi 6p": 11, "Sn 5p": 1, "the rest": 12}}, "structure": {"cell": {"a": 6.925, "b": 11.907, "c": 8.588, "beta": 107.04}, "sites": [["Cs", "4g", 0, 0.1744, 0], ["Bi", "4h", 0, 0.3322, 0.5], ["Sn", "2c", 0, 0, 0.5], ["S", "4i", 0.2378, 0, 0.3189], ["S", "8j", 0.2212, 0.1529, 0.6839]], "relaxed_in": "r²SCAN+rVV10", "starting_structure": "a calculated one from the Alexandria database"}, "ground_state": {"method": "r²SCAN+rVV10", "program": "our DFT code", "energy_above_hull_meV_per_atom": 19, "magnetic_order": "none"}, "notes_on_the_results": {"notes": ["Part of Bi 6p lies far down, among the s bands, which pull its lower mark down to −11.8 eV, and can pull its centre too, which comes out at −4.08 eV, so neither is given as a value.", "Part of Sn 5p lies far down, among the s bands, which pull its lower mark down to −12.7 eV, and can pull its centre too, which comes out at −6.12 eV, so neither is given as a value.", "The highest energy at which Cs 5p holds most of the states is −7.93 eV, and the next band begins 1.35 eV above that."]}, "run_times": {"this_property": ["Our DFT code, r²SCAN+rVV10 single point with density of states (11 atoms, 75 k-points, 700-point k-mesh for the density of states): 39 s on 16 vCPUs (Intel Xeon)."]}}